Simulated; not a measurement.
{"material": "amorphous Si₄₈B₂₇N₂₅ at 2.576 g/cm³", "family": "covalent amorphous films", "design": {"base": "Si", "second": "N", "second_percent": 25, "third": "B", "third_percent": 27, "fourth": null, "fourth_percent": 0, "packing": 98}, "nominal_atomic_percent": {"B": 27.0, "N": 25.0, "Si": 48.0}, "method": "One cell of this glass, which learned potentials quenched from the melt and DFT then relaxed. One cell's values scatter about the glass's. Springs hindered gas molecules from forming while it was hot, and where there is Si they also hinder any O from bonding to C or H. The density is an input. So fast a quench leaves far more dangling bonds than a real film has, and the composition may really crystallise or unmix. VASP then calculated the cells in r²SCAN+rVV10 at one k-point, without spin. A learned potential proposes how the ions follow a strain or a field, and directions in which it slides are pinned. That can leave one cell's modulus a fifth too high. The moduli are Voigt's averages, an upper bound. Neighbours are counted within 0.4 Å of the sum of their covalent radii but not across four-membered rings, and their means are over the atoms other than hydrogen. The mean bond length averages each kind of bond's median, and leaves out bonds to hydrogen. The formation energy is from the elements' crystals and molecules, with no correction. The electrons' responses are plain r²SCAN's. The spectrum is of independent electrons on a finer mesh, with the empty bands raised by HSE06's shift. The index is at 633 nm, from ε∞ in a finite field, with that spectrum's dispersion.", "check_against_measurements": {"summary": "Against measurements on deposited films, at their measured densities, this method's mean error, and its root-mean-square error in a change, were: Young's modulus 15% high and 31% (9 cases, and 4 with no value); index 31% high and 76% (10 cases, and 7 with no value); dielectric constant κ 4% low and 23% (13 cases, and 1 with no value). Over amorphous materials of all sorts, they were 1% high and 2% for 50 bond lengths, and 1% high and 13% for 53 coordination numbers. The index did no better than predicting no change. No formation energy or thermal conductivity was compared.", "properties": {"Young's modulus": {"bar": "missed, with an error in a change of 31%, against a bar of 22% and 143% for predicting no change", "least_change_taken_as_resolved": "37%"}, "dielectric constant κ": {"bar": "missed, with an error in a change of 23%, against a bar of 15% and 40% for predicting no change", "least_change_taken_as_resolved": "27%"}, "mean bond length": {"bar": "missed, with an error in a change of 2.7% among films, against a bar of 2% and 22% for predicting no change", "least_change_taken_as_resolved": "4%"}, "mean coordination number": {"bar": "missed, with an error in a change of 13% (15% among films), against a bar of 10% and 69% for predicting no change", "least_change_taken_as_resolved": "17%"}}, "failed": {"refractive index": "an error in a change of 76%, against a bar of 3.5% and 18% for predicting no change"}}, "atoms_in_the_cell": {"B": 27, "N": 25, "Si": 48}, "density_g_per_cm3": 2.576, "youngs_modulus_gpa": 182.42, "mean_coordination": 3.82, "mean_bond_length_angstrom": 1.947, "formation_energy_ev_per_atom": -0.238, "pressure_gpa": -1.85, "bulk_modulus_gpa": 112.988, "shear_modulus_gpa": 74.099, "hse06_gap_between_levels_at_gamma_ev": 0.619, "failures": ["It gave no response to a field. Its ε∞ was very uneven or far too large, as a level in the gap can make it, and is left out."], "structure_from_the_learned_potential": {"cubic_cell_side_angstrom": 10.866, "positions_angstrom": {"B": [[2.767, 1.854, 10.054], [8.779, 3.009, 9.995], [2.383, 1.286, 2.826], [9.564, 6.359, 8.235], [10.46, 2.425, 10.107], [6.328, 9.612, 5.221], [5.465, 1.674, 3.587], [10.565, 9.444, 2.619], [5.659, 9.824, 9.952], [6.523, 1.095, 2.37], [5.408, 6.451, 1.491], [6.085, 8.055, 4.635], [4.302, 2.265, 9.322], [4.59, 9.611, 4.792], [9.634, 3.273, 0.626], [4.137, 5.589, 2.34], [1.097, 5.76, 6.133], [5.152, 10.687, 0.442], [7.561, 0.553, 10.746], [8.09, 9.347, 9.116], [10.019, 5.774, 0.559], [8.316, 10.621, 6.828], [4.015, 10.032, 1.48], [10.733, 10.128, 5.976], [9.592, 1.507, 5.464], [7.99, 5.092, 3.339], [8.693, 4.668, 0.148]], "N": [[10.712, 8.713, 6.359], [7.803, 0.955, 3.002], [1.081, 10.664, 5.303], [8.713, 0.041, 0.66], [7.101, 10.423, 9.582], [9.671, 8.577, 1.912], [6.987, 8.772, 1.635], [6.223, 0.827, 0.845], [3.941, 4.138, 2.582], [6.055, 3.543, 0.913], [0.297, 6.849, 3.284], [9.179, 4.387, 3.891], [9.635, 0.208, 6.147], [1.012, 4.111, 3.179], [8.609, 8.478, 10.151], [9.804, 2.534, 1.858], [10.466, 10.83, 2.805], [7.617, 1.953, 9.905], [7.223, 10.625, 5.609], [8.431, 9.359, 7.719], [8.332, 2.319, 5.584], [7.482, 5.233, 5.848], [6.626, 4.482, 3.447], [10.566, 2.002, 4.493], [8.16, 6.449, 2.906]], "Si": [[2.617, 0.706, 0.912], [1.135, 5.592, 4.133], [1.238, 8.334, 3.154], [0.771, 0.74, 3.857], [2.798, 2.753, 5.487], [4.821, 6.67, 5.533], [2.463, 8.72, 1.15], [7.388, 7.016, 6.035], [0.432, 3.19, 8.301], [8.463, 9.185, 0.873], [8.334, 4.883, 8.97], [3.325, 6.616, 0.785], [10.351, 3.296, 3.323], [2.553, 3.233, 3.205], [4.013, 4.18, 8.679], [0.927, 8.904, 10.198], [5.695, 7.149, 7.666], [2.837, 8.549, 4.826], [6.035, 5.261, 8.934], [2.406, 8.108, 8.574], [4.571, 9.019, 8.47], [5.2, 1.54, 7.591], [9.936, 7.269, 9.968], [3.247, 6.446, 3.874], [6.014, 4.712, 5.08], [9.244, 0.897, 2.06], [7.312, 0.93, 8.3], [5.548, 3.444, 2.564], [1.164, 5.42, 0.387], [1.374, 3.27, 10.509], [1.345, 7.737, 6.476], [5.51, 8.505, 0.726], [2.299, 4.412, 7.029], [0.614, 0.478, 10.267], [1.619, 1.238, 8.354], [10.373, 4.934, 7.06], [9.756, 6.848, 2.258], [8.742, 4.062, 5.568], [2.307, 0.586, 6.265], [5.088, 2.605, 5.462], [4.348, 10.427, 6.647], [6.629, 5.136, 0.403], [7.255, 1.254, 4.665], [5.907, 2.323, 10.62], [4.121, 0.132, 3.291], [6.71, 7.474, 2.778], [2.714, 5.984, 9.534], [9.265, 7.97, 7.056]]}}, "structure_relaxed_by_dft": {"cubic_cell_side_angstrom": 10.866, "positions_angstrom": {"B": [[2.7, 1.758, 10.052], [8.741, 3.019, 10.025], [2.37, 1.246, 2.794], [9.531, 6.405, 8.238], [10.426, 2.396, 10.071], [6.388, 9.639, 5.214], [5.472, 1.675, 3.619], [10.559, 9.421, 2.713], [5.682, 9.841, 9.937], [6.537, 1.084, 2.392], [5.408, 6.486, 1.476], [6.099, 8.12, 4.578], [4.277, 2.23, 9.324], [4.6, 9.588, 4.811], [9.737, 3.251, 0.603], [4.074, 5.551, 2.25], [1.095, 5.762, 6.155], [5.155, 10.657, 0.424], [7.569, 0.543, 10.763], [8.119, 9.355, 9.122], [10.038, 5.759, 0.562], [8.365, 10.66, 6.857], [4.044, 10.028, 1.518], [10.743, 10.131, 5.972], [9.607, 1.535, 5.48], [7.967, 5.094, 3.32], [8.705, 4.608, 0.112]], "N": [[10.713, 8.721, 6.372], [7.835, 0.971, 2.986], [1.105, 10.63, 5.279], [8.747, 0.055, 0.65], [7.131, 10.437, 9.584], [9.696, 8.567, 1.948], [7.025, 8.787, 1.617], [6.23, 0.81, 0.867], [3.916, 4.105, 2.571], [6.047, 3.531, 0.909], [0.279, 6.808, 3.306], [9.14, 4.379, 3.881], [9.666, 0.232, 6.163], [1.012, 4.098, 3.189], [8.636, 8.482, 10.161], [9.85, 2.525, 1.858], [10.458, 10.809, 2.853], [7.587, 1.976, 9.908], [7.256, 10.657, 5.597], [8.463, 9.384, 7.734], [8.326, 2.343, 5.581], [7.395, 5.301, 5.806], [6.592, 4.504, 3.44], [10.576, 2.014, 4.502], [8.156, 6.451, 2.897]], "Si": [[2.649, 0.646, 0.91], [1.104, 5.557, 4.161], [1.247, 8.265, 3.182], [0.776, 0.745, 3.856], [2.781, 2.717, 5.482], [4.766, 6.842, 5.482], [2.48, 8.716, 1.236], [7.387, 7.094, 5.993], [0.426, 3.199, 8.273], [8.506, 9.197, 0.877], [8.312, 4.951, 8.926], [3.404, 6.681, 0.743], [10.345, 3.297, 3.332], [2.529, 3.176, 3.21], [3.96, 4.162, 8.689], [0.955, 8.876, 10.286], [5.711, 7.18, 7.641], [2.903, 8.494, 5.007], [5.998, 5.274, 8.911], [2.415, 8.13, 8.621], [4.579, 9.024, 8.496], [5.237, 1.564, 7.573], [9.944, 7.262, 9.985], [3.218, 6.419, 3.793], [5.932, 4.749, 5.034], [9.272, 0.894, 2.06], [7.329, 0.942, 8.318], [5.531, 3.433, 2.566], [1.141, 5.391, 0.265], [1.336, 3.2, 10.512], [1.323, 7.74, 6.568], [5.516, 8.56, 0.74], [2.306, 4.368, 7.008], [0.597, 0.455, 10.229], [1.56, 1.224, 8.297], [10.314, 4.93, 7.062], [9.762, 6.822, 2.25], [8.679, 4.096, 5.559], [2.34, 0.547, 6.246], [5.056, 2.626, 5.475], [4.379, 10.422, 6.666], [6.623, 5.133, 0.386], [7.267, 1.272, 4.629], [5.883, 2.284, 10.633], [4.103, 0.135, 3.311], [6.743, 7.504, 2.758], [2.753, 6.002, 9.561], [9.245, 7.99, 7.026]]}}, "run_times": ["melt and quenches on learned NEPs in LAMMPS, and an anneal on PET-MAD-S 1.6, 6 runs (100 atoms): 2,459 to 4,652 s each on 4 vCPUs (AMD EPYC, Intel Xeon).", "r²SCAN+rVV10 relaxation in VASP, 6 runs (100 atoms): 414 to 856 s each on 16 vCPUs (AMD EPYC, Intel Xeon).", "r²SCAN response to a field in VASP, with no result, 2 runs: 46 to 52 s each on 16 vCPUs (AMD EPYC, Intel Xeon).", "r²SCAN+rVV10 elastic constants in VASP, 6 runs (100 atoms): 479 to 1,155 s each on 16 vCPUs (AMD EPYC, Intel Xeon).", "HSE06 levels in VASP, 4 runs (100 atoms): 72 to 110 s each on 16 vCPUs (AMD EPYC).", "r²SCAN optical spectrum in VASP, 4 runs (100 atoms): 342 to 447 s each on 16 vCPUs (AMD EPYC, Intel Xeon).", "r²SCAN response to a field in VASP, 2 runs (100 atoms): 1,015 to 2,037 s each on 16 vCPUs (AMD EPYC, Intel Xeon).", "r²SCAN+rVV10 force constants in VASP, 2 runs (100 atoms): 700 to 947 s each on 16 vCPUs (AMD EPYC)."]}